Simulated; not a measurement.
{"step": "the N vacancy + H₂ → 2 H on its cations, in a cell of charge +1", "site": "a vacancy of N", "place": "1.4 Å into the amorphous Si₃N₄ from interface 2, the N face, (000-1), of Al₀.₂₅Ga₀.₇₅N under Si₃N₄", "stack": "Si₃N₄ on the polar faces of Al₀.₂₅Ga₀.₇₅N", "series": ["the reactions of one N vacancy (at N274, a vacancy of N) in a stack of Si₃N₄ on the polar faces of Al₀.₂₅Ga₀.₇₅N, by the reagent", "the N vacancy + H₂ → 2 H on its cations, in a cell of charge +1, at the vacancy that N274 leaves in a stack of Si₃N₄ on the polar faces of Al₀.₂₅Ga₀.₇₅N, and in stacks of the same bonding, by the channel's share of Al"], "model": "The clean cell has 292 atoms and is 11.5 × 11.5 Å in the plane. It repeats 12 Å of Al₀.₂₅Ga₀.₇₅N and 11 Å of amorphous Si₃N₄, with no vacuum. In the plane the Al₀.₂₅Ga₀.₇₅N has r²SCAN's lattice constant of GaN (a = 3.184 Å). About a quarter of each plane's cations are Al, at random, but its band edges are an ordered alloy's. The film is one small network of about 3.0 g/cm³, which stands in for the glass. 10% of its atoms are H, which its band edges and permittivity leave out. Interface 1 has ten Ga–N and three Al–N bonds to the film. Interface 2 has seven N–Si bonds to the film, with three threefold N atoms left unbonded to it. Both faces' bonding was chosen by counting electrons, to fill every bond and to offset the crystal's polarisation. In r²SCAN the highest filled level, which lies mostly on N in the film, is 0.5 eV over the channel's valence edge. The cell has one twofold N atom, five fourfold N atoms and one fivefold Si atom. The cell has the bonds of a model of Si₃N₄ on the polar faces of GaN. That is one of 48 networks that were annealed by switching bonds under a model of springs, with 21 H atoms on chosen sorts of site. The learned potential PET-MAD relaxed the lowest, and r²SCAN chose among eight for a low energy, a clean gap, a small field in the channel and a usual density. The cell was aged until 47 anneals and pushes with PET-MAD proposed nothing that r²SCAN put 0.01 eV lower. r²SCAN then relaxed its atoms and its period. A real interface has many local structures, and this is only one.", "method": "Plane-wave PAW DFT in our DFT code, with waves that fade out about a cutoff of 510 eV and end at 561, the one k-point (¼, ¼, ¼) and 0.01 eV of Gaussian smearing. A model of springs sketched routes for this step, with its possible partners and the sides from which they meet. PET-MAD and another learned potential followed those, and proposed 4 routes. The meta-GGA r²SCAN took a single point at each one's top, and relaxed the ends of each, with all atoms free in a fixed lattice. It ran a climbing-image nudged elastic band of five inner images on 1 of them. The screened hybrid HSE06 then relaxed that route's ends and band again. The values in the double range-separated hybrid HISS are single points on HSE06's structures. A charge's periodic images are removed by this study's own solution of Komsa and Pasquarello's model for layered dielectrics. A band edge is the bulk's in the same functional, lined up by the potential in its layer. Every functional's start, top and end were solved with a search for lower electronic states. This is one step at one site of one model, and another mechanism can be lower. The energies have no vibrations, tunnelling or temperature.", "known_errors": "Against 10 measured activation energies of H₂'s reaction with dangling bonds and of the H's loss, with zero-point terms, HSE06 was 0.35 eV off on average (16% of their size). That missed our marks, but beat predicting no change between like cases. The others' mean misses were: HISS 0.36 eV (17%), r²SCAN 0.39 eV (18%). At the Si and Ge of a channel, its barriers counted from H₂ in the gas were on average 0.33 eV too low (21%), and its energies to free an H atom 0.48 eV too high (18%). Some of the measured barriers count from H₂ dissolved in the oxide, which could move that first error by 0.1 eV (6%) either way. Those are all in Si, SiGe, SiC or SiO₂, and no other material's, passivant's or step's energy was checked. In 162 cases drawn at random, a wider search from another seed found a top over 0.1 eV lower in r²SCAN for 11, by up to 1.05 eV (65% of its barrier). In 124 cases, VASP's r²SCAN barrier on the same structures differed by 0.01 eV on average (0.9%).", "notes": ["In HSE06 and r²SCAN the step between the relaxed ends differs from its name, as N7–Si188 also breaks and Si187–Si192 also breaks.", "In r²SCAN another route's start, with the reactants placed otherwise, lies 0.27 eV under this one's, so the barrier from there is that much higher."], "conventions": "The reaction energy is the end's less the start's. Each is this route's own local minimum, with the reactants or the products side by side, and their lowest form can lie well under it. Atoms keep their numbers in the clean stack, but for added ones and the site's own H, which follow those, and z runs across the layers. Each near atom is given in one periodic image, so a bond may cross the cell's edge. An IAO charge is an atom's charge in our DFT code's intrinsic atomic orbitals. This thin cell's gap is wider than the bulk's, so it can hold a carrier on atoms that it would leave in a thick layer.", "bonds_in_HSE06": {"broken": ["N7–Si188", "Si187–Si192", "H293–H294"], "formed": ["Si187–H293", "Si188–H294", "Si192–H293"]}, "barrier_eV": {"HSE06": 0.8, "HISS": 0.81, "r²SCAN": 0.69}, "reverse_barrier_eV": {"HSE06": 1.17, "HISS": 1.39, "r²SCAN": 1.15}, "reaction_energy_eV": {"HSE06": -0.37, "HISS": -0.58, "r²SCAN": -0.46}, "agreement_of_the_functionals": {"spread_of_the_barrier": "0.12 eV, or 15% of HSE06's barrier", "all_give_the_reaction_energy_one_sign": true}, "paths": {"HSE06": {"distance_along_it_angstrom": [0.0, 0.6, 1.12, 1.62, 2.17, 2.77, 3.44], "uncorrected_energy_eV": [0.0, 0.05, 0.46, 0.6, 0.78, 0.09, -0.39], "lengths_angstrom": {"N7–Si188": [1.89, 1.91, 2.43, 2.96, 3.19, 3.35, 3.45], "Si187–Si192": [2.38, 2.38, 2.4, 2.43, 2.53, 2.73, 2.86], "Si187–H293": [2.45, 2.43, 2.4, 2.31, 1.98, 1.67, 1.64], "Si188–H294": [2.63, 2.59, 2.24, 1.87, 1.64, 1.47, 1.46], "Si192–H293": [2.28, 2.27, 2.26, 2.22, 1.94, 1.67, 1.59], "H293–H294": [0.75, 0.75, 0.75, 0.78, 0.88, 1.37, 1.77]}}, "r²SCAN": {"distance_along_it_angstrom": [0.0, 0.3, 0.92, 1.26, 1.94, 2.59, 3.28], "uncorrected_energy_eV": [0.0, 0.01, 0.36, 0.53, 0.66, 0.03, -0.48], "lengths_angstrom": {"N7–Si188": [1.89, 1.89, 2.32, 2.71, 3.15, 3.33, 3.44], "Si187–Si192": [2.38, 2.38, 2.39, 2.41, 2.51, 2.72, 2.87], "Si187–H293": [2.45, 2.44, 2.39, 2.37, 2.0, 1.68, 1.63], "Si188–H294": [2.62, 2.61, 2.31, 2.02, 1.65, 1.47, 1.46], "Si192–H293": [2.27, 2.28, 2.26, 2.25, 1.96, 1.68, 1.58], "H293–H294": [0.75, 0.75, 0.75, 0.76, 0.86, 1.34, 1.77]}}}, "hydrogen's_vibrations_in_r²SCAN": {"moving_atoms_with_all_others_held": ["H293", "H294"], "harmonic_modes_per_cm": {"start": [343, 457, 571, 617, 855, 4257], "top": ["236i", 605, 813, 1074, 1530, 2641], "end": [808, 853, 949, 1256, 1878, 2377]}, "zero_point_energy_to_add_eV": {"barrier": {"H": -0.027, "D": -0.019}, "reverse_barrier": {"H": -0.09, "D": -0.064}, "reaction_energy": {"H": 0.063, "D": 0.045}}}, "rates": {"about": "Estimates as (kT/h) exp(−barrier/kT), with any zero-point term above, and with no entropy or tunnelling. They are for atoms that already lie as at that end, so the supply of a reactant isn't in them. A barrier under 0.15 eV has none, nor has a path with no top between its ends, or an end that is held or that lies over a dip. The isotope ratio is from the harmonic partition functions of the modes above. An error of 0.1 eV is a factor of 18 at 125 °C, and of 6 at 400 °C.", "forward at 125 °C": {"log10_per_second": {"HSE06": 3.1, "HISS": 3.0, "r²SCAN": 4.5}, "spread_in_decades": 1.5, "rate_over_that_with_D_for_every_moving_H": 1.9}, "forward at 400 °C": {"log10_per_second": {"HSE06": 7.4, "HISS": 7.3, "r²SCAN": 8.2}, "spread_in_decades": 0.9, "rate_over_that_with_D_for_every_moving_H": 1.8}, "reverse at 125 °C": {"log10_per_second": {"HSE06": -0.8, "HISS": -3.5, "r²SCAN": -0.5}, "spread_in_decades": 3.0, "rate_over_that_with_D_for_every_moving_H": 2.1}, "reverse at 400 °C": {"log10_per_second": {"HSE06": 5.1, "HISS": 3.4, "r²SCAN": 5.2}, "spread_in_decades": 1.8, "rate_over_that_with_D_for_every_moving_H": 1.7}}, "electrons_in_HSE06": {"gap of Al₀.₂₅Ga₀.₇₅N, eV": 3.72, "start": {"iao_charges": {"H293": -0.04, "H294": 0.06, "Si187": 1.11, "Si192": 1.03, "Si188": 1.47}}, "top": {"iao_charges": {"H293": 0.09, "H294": -0.07, "Si187": 1.16, "Si192": 1.1, "Si188": 1.45}, "localised orbitals over the valence edge of Al₀.₂₅Ga₀.₇₅N": [{"eV": 4.44, "spin": "both", "filling": 0.0, "largest_shares": {"Si192": 0.1, "H293": 0.08, "Si187": 0.05, "H294": 0.05}}]}, "end": {"iao_charges": {"H293": -0.16, "H294": -0.23, "Si187": 1.39, "Si192": 1.34, "Si188": 1.34}, "localised orbitals over the valence edge of Al₀.₂₅Ga₀.₇₅N": [{"eV": 4.09, "spin": "both", "filling": 0.0, "largest_shares": {"H293": 0.11, "Si187": 0.11, "Si192": 0.06, "Si221": 0.06}}]}}, "ends_in_HSE06": {"start": [{"atom": "H293", "bonds_angstrom": {"H294": 0.748}}, {"atom": "H294", "bonds_angstrom": {"H293": 0.748}}, {"atom": "Si187", "bonds_angstrom": {"N251": 1.743, "N292": 1.757, "N258": 1.793, "Si192": 2.38}, "bond_angles_degrees": [91.3, 93.6, 105.7, 105.9, 120.0, 142.1]}, {"atom": "Si192", "bonds_angstrom": {"N254": 1.718, "N2": 1.769, "N244": 1.81, "Si187": 2.38}, "bond_angles_degrees": [93.8, 104.9, 105.1, 108.5, 112.2, 130.9]}, {"atom": "Si188", "bonds_angstrom": {"N249": 1.668, "N259": 1.695, "N4": 1.758, "N7": 1.885}, "bond_angles_degrees": [95.5, 107.7, 108.5, 111.9, 115.3, 117.0]}], "end": [{"atom": "H293", "bonds_angstrom": {"Si192": 1.587, "Si187": 1.636}, "bond_angles_degrees": [125.4]}, {"atom": "H294", "bonds_angstrom": {"Si188": 1.463}}, {"atom": "Si187", "bonds_angstrom": {"H293": 1.636, "N292": 1.692, "N251": 1.7, "N258": 1.728}, "bond_angles_degrees": [91.2, 102.1, 110.6, 112.1, 112.8, 125.1]}, {"atom": "Si192", "bonds_angstrom": {"H293": 1.587, "N254": 1.681, "N2": 1.714, "N244": 1.743}, "bond_angles_degrees": [100.8, 101.5, 110.8, 111.0, 112.5, 118.9]}, {"atom": "Si188", "bonds_angstrom": {"H294": 1.463, "N259": 1.69, "N249": 1.697, "N4": 1.708}, "bond_angles_degrees": [102.7, 107.2, 107.4, 111.2, 112.5, 115.0]}]}, "near_atoms_in_HSE06_angstrom": {"start": {"H294": [0.2, 0.42, -0.02], "H293": [-0.12, -0.25, 0.07], "Si188": [2.31, -0.88, 0.85], "N259": [2.36, 0.52, -0.12], "Si192": [-2.36, 0.17, 0.2], "N254": [-1.84, 1.71, -0.36], "N4": [1.23, -0.55, 2.2], "N249": [1.78, -2.15, -0.08], "Si187": [-1.66, -1.36, -1.49], "N250": [1.26, -0.7, -2.41], "Ga18": [-0.19, 0.79, 2.56], "N2": [-2.07, 0.19, 1.94], "N258": [-1.25, -0.01, -2.6], "Si190": [-1.46, 1.64, -2.06], "Si195": [2.41, 0.32, -1.83], "Si220": [1.2, -2.24, -1.7], "N292": [-0.48, -2.62, -1.81], "Ga17": [0.53, -2.33, 2.7], "Si232": [0.13, -0.32, -3.63], "Si167": [3.36, 1.82, 0.31], "Al16": [-2.46, -1.58, 2.56], "Ga20": [2.88, 0.18, 2.98], "N244": [-4.12, -0.01, -0.2], "Si209": [-2.7, 3.17, -0.02], "N251": [-3.22, -2.13, -1.59], "Ga28": [-3.31, 1.57, 2.6], "Si221": [-4.37, -1.79, -0.22], "N7": [3.84, -1.17, 1.91], "H172": [-2.58, -3.78, -1.59], "Si219": [-5.07, 1.42, 0.15], "Si226": [-3.76, -2.36, -3.3]}, "top, those over 0.1 Å from the start": {"H294": [0.0, 0.0, 0.0], "H293": [-0.67, -0.56, -0.1], "Si188": [1.42, -0.6, 0.56], "N259": [2.2, 0.64, -0.21], "N4": [1.13, -0.52, 2.2], "N249": [1.57, -2.1, -0.12], "Si187": [-1.69, -1.39, -1.58], "Ga18": [-0.25, 0.84, 2.66], "Si195": [2.36, 0.37, -1.92], "Si220": [1.14, -2.25, -1.79], "N292": [-0.53, -2.63, -1.94], "Ga20": [2.97, 0.02, 2.79], "N7": [4.15, -1.24, 2.06]}, "end, those over 0.1 Å from the start": {"H294": [-0.14, -0.17, -0.02], "H293": [-1.7, -0.98, -0.19], "Si188": [1.19, -0.54, 0.48], "N259": [2.18, 0.64, -0.21], "Si192": [-2.46, 0.31, 0.34], "N4": [1.11, -0.51, 2.19], "N249": [1.55, -2.08, -0.12], "Si187": [-1.67, -1.48, -1.75], "Ga18": [-0.23, 0.85, 2.68], "N292": [-0.5, -2.67, -2.01], "Ga20": [2.93, 0.0, 2.74], "N7": [4.17, -1.25, 2.07]}}, "run_times": ["r²SCAN relaxation in our DFT code (292 atoms): 58 s on 16 vCPUs (AMD EPYC).", "r²SCAN single point with a search for lower states in our DFT code, 4 runs (292 to 293 atoms): 137 to 451 s each on 16 vCPUs (AMD EPYC, Intel Xeon).", "sketches of the reaction's routes from a model of springs: 5 s on 2 vCPUs (AMD EPYC).", "searches for saddles and their ends with a learned potential, and not DFT (293 atoms): 79 s on one shared H100.", "r²SCAN single point in our DFT code, 4 runs (293 atoms): 41 to 86 s each on 16 vCPUs (AMD EPYC, Intel Xeon).", "r²SCAN relaxation of a reaction's end in our DFT code, 8 runs (293 atoms): 78 to 171 s each on 16 vCPUs (AMD EPYC, AMD EPYC 9755, Intel Xeon).", "search of the reaction's routes with the learned potential PET-MAD (293 atoms): 1,362 s on 16 vCPUs (AMD EPYC).", "r²SCAN elastic band in our DFT code (293 atoms): 2,840 s on 16 vCPUs (Intel Xeon).", "HSE06 relaxation in our DFT code (292 atoms): 342 s on 16 vCPUs (AMD EPYC).", "HSE06 single point with a search for lower states in our DFT code (292 atoms): 37 s on one H200.", "HSE06 relaxation of a reaction's end in our DFT code, 2 runs (293 atoms): 264 to 579 s each on 16 vCPUs (AMD EPYC, Intel Xeon 6975P-C).", "HSE06 elastic band in our DFT code (293 atoms): 2,629 s on 32 vCPUs (AMD EPYC).", "HSE06 single point with a search for lower states in our DFT code, 3 runs (293 atoms): 744 to 1,364 s each on 32 vCPUs (AMD EPYC, Intel Xeon).", "HISS single point with a search for lower states in our DFT code, 3 runs (293 atoms): 567 to 740 s each on 32 vCPUs (AMD EPYC).", "HISS single point with a search for lower states in our DFT code (292 atoms): 59 s on one H200.", "r²SCAN displacements of hydrogen in our DFT code, 3 runs (293 atoms): 326 to 1,269 s each on 16 vCPUs (AMD EPYC, Intel Xeon)."]}